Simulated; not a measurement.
{"material": "amorphous SiO₂/largely crystalline HfO₂ with an oxide layer of 75% Cs and 25% Pb", "family": "dipole layers between amorphous silica and largely crystalline hafnia", "design": {"dopant": "Cs", "codopant": "Pb", "share": 25}, "added_cations_1e14_per_cm2": {"Cs": 5.44, "Pb": 1.81}, "method": "Learned potentials made this structure. NEP89 quenched the two films, and PET-MAD relaxed them, and then, with every mass set to 25 u, melted the middle of the stack at 5000 K, held it at 3200 K for 4.5 ps, cooled it to 1400 K in 9 ps and then to 100 K, and relaxed it. r²SCAN at 500 eV (PAW, Γ point, dipole correction) then relaxed it for up to 12 steps, towards 0.12 eV/Å. Atoms tagged 0 stayed where the potentials put them, and those tagged 2 moved as one body. The undoped stacks' and crystalline oxides' values were calculated beforehand in the DFT code, with the same PAW files. A threshold shift is the vacuum step of a blank, which is the same stack with a layer of HfO₂, less this stack's.", "check_against_measurements": "This method missed its check: for six elements, differences between mean shifts were 0.32 V off, where 0.25 was allowed and predicting no change gives 0.44. That supports a large change's direction, and not its size. The other quantities are unchecked. No measured shift was compared for Cs. No measured shift was compared for Pb.", "limits": "There is no silicon channel, gate metal or fixed charge, and the layer was put at the interface by hand. The potentials have no explicit long-range electrostatics. PET-MAD's energies favour large dipoles more than r²SCAN's do, so it probably exaggerates differences between layers. The slab's free faces can set its gap. The melt's height is fixed by an assumed volume for each oxide, which the added thickness mostly repeats.", "note": "This is one small glass. Its step scatters from glass to glass by 0.6 to 1.2 V, depending on the layer, so only the mean of many is a prediction. A state's shares are as the DFT code divides it among the atoms, and another division would give other shares.", "zero_of_the_shifts": "The blank only adds HfO₂ to HfO₂, which should shift nothing, yet its vacuum step lies 0.26 ± 0.05 V from that of the stack with no layer, for an unknown cause. So the zero of these shifts is unsure by about that much, and those from the blank were mostly more negative than the measured ones.", "threshold_shift_of_all_cells_V": {"mean": -2.036, "standard_error": 0.105, "cells": 127, "mean_from_the_stack_with_no_layer": -1.767}, "r2SCAN": {"vacuum_step_hafnia_less_silica_eV": 1.789, "slab_gap_eV": 2.133, "highest_filled_state_shares": {"O": 0.95, "Si": 0.0, "Hf": 0.05, "Cs": 0.0, "Pb": 0.0}, "lowest_empty_state_shares": {"O": 0.63, "Si": 0.26, "Hf": 0.0, "Cs": 0.09, "Pb": 0.01}, "threshold_shift_V": -3.58, "largest_force_left_eV_per_angstrom": 0.067, "dopants": {"Cs": {"effective_coordination_number": 4.53, "oxygen_bond_angstrom": 3.047, "share_of_its_oxygens_on_Si": 0.48, "share_of_its_oxygens_on_Hf": 0.52}, "Pb": {"effective_coordination_number": 3.4, "oxygen_bond_angstrom": 2.25, "share_of_its_oxygens_on_Si": 0.0, "share_of_its_oxygens_on_Hf": 1.0}}, "Si_O_Si_bridges": 47, "oxygens_on_one_Si": 2, "O_O_bonds": 0}, "structure_from_the_learned_potentials": {"cell_angstrom": [10.5, 10.5, 30.0], "elements": "O O Si O Si O Si O O O O Si O Si O O Si O O O O O O Si O O O O Si O O O Si Si Si O O Si O O Si O Si O O Si Si O O Si O Si Si O Si Si O O O O O O O O O O O Si O O Si Si Hf O O Hf O Hf Hf O O O O O O Hf O Hf O O O O O Hf Hf O Hf Hf O O Hf Hf O O Hf Hf Hf O O Hf O Hf O O O O O O Hf Hf O O O Hf O Hf O O O O O O O O O O O O Hf O O O Hf Hf Cs Pb Cs O O Pb O Cs Cs Cs Cs O O", "tags": "1110001100010010101011111100111101111010010011000101000010111001101101012222221122122222112122221221112112112121112222121212112111211111211211211111111111111", "positions_angstrom": [[6.982, 2.89, 10.307], [3.321, 5.052, 10.036], [0.645, 6.189, 10.81], [10.055, 2.446, 8.836], [4.059, 4.326, 5.886], [10.076, 6.903, 7.678], [4.51, 5.785, 10.822], [7.912, 1.248, 12.238], [9.13, 8.247, 5.799], [6.52, 6.773, 7.641], [8.006, 0.011, 5.731], [4.346, 8.731, 10.45], [5.602, 4.932, 5.82], [1.937, 6.441, 5.578], [1.209, 7.27, 9.657], [5.473, 0.71, 6.468], [6.472, 5.363, 12.93], [7.048, 4.171, 7.873], [6.47, 5.609, 14.47], [9.766, 10.467, 7.584], [8.928, 0.344, 10.016], [5.768, 8.39, 9.863], [3.449, 9.394, 9.271], [2.981, 0.46, 9.144], [4.816, 3.2, 9.006], [9.821, 6.961, 11.464], [3.003, 5.303, 5.04], [2.064, 6.485, 7.203], [8.888, 0.084, 11.583], [7.069, 3.8, 12.69], [2.002, 3.179, 9.061], [0.1, 4.853, 9.984], [3.913, 1.186, 6.312], [8.334, 7.527, 11.262], [6.237, 3.91, 9.258], [4.399, 9.741, 11.766], [1.543, 5.865, 12.06], [9.46, 9.825, 6.094], [5.865, 5.371, 9.959], [7.665, 1.368, 7.926], [1.809, 9.397, 5.835], [8.06, 7.614, 9.663], [6.841, 5.403, 6.817], [6.835, 9.361, 7.844], [8.342, 9.079, 11.913], [0.548, 3.331, 9.754], [6.793, 7.977, 8.7], [0.389, 10.054, 5.31], [3.007, 0.001, 5.603], [4.128, 0.859, 11.697], [3.948, 2.685, 5.594], [3.391, 3.959, 8.839], [1.074, 7.456, 8.038], [0.328, 6.162, 5.273], [9.141, 1.09, 8.6], [9.542, 6.713, 6.151], [2.596, 1.076, 12.33], [3.537, 4.511, 7.367], [4.012, 1.212, 10.155], [5.336, 1.771, 12.304], [7.316, 6.535, 12.09], [3.166, 1.264, 7.758], [1.465, 8.93, 7.398], [0.659, 2.621, 11.249], [3.918, 7.296, 11.035], [2.218, 7.992, 5.073], [10.47, 0.235, 12.108], [6.824, 2.43, 11.856], [8.254, 5.712, 6.038], [1.544, 0.502, 9.943], [6.946, 0.243, 6.974], [1.186, 1.105, 11.42], [9.857, 8.782, 24.523], [2.853, 2.285, 22.954], [8.102, 4.689, 24.949], [8.105, 0.875, 23.434], [9.851, 2.287, 22.951], [4.604, 0.875, 23.437], [4.55, 4.596, 18.953], [8.041, 1.146, 21.279], [2.853, 7.533, 22.938], [1.105, 9.927, 24.955], [9.524, 6.314, 19.118], [8.108, 9.931, 24.955], [9.855, 5.006, 23.135], [6.355, 8.784, 24.527], [6.353, 10.26, 23.145], [1.106, 6.121, 23.417], [6.269, 6.126, 19.239], [8.1, 3.78, 20.859], [4.601, 9.931, 24.96], [4.353, 8.57, 20.494], [9.86, 7.533, 22.935], [2.855, 3.538, 24.536], [6.354, 3.542, 24.531], [8.102, 2.245, 24.907], [2.859, 2.375, 20.739], [9.853, 3.54, 24.533], [9.856, 10.26, 23.139], [1.168, 0.944, 21.35], [4.819, 10.283, 19.582], [8.049, 4.932, 18.971], [4.606, 2.243, 24.911], [4.602, 4.675, 16.917], [6.208, 7.39, 20.766], [1.105, 0.874, 23.433], [9.851, 2.723, 20.827], [1.089, 6.283, 21.337], [1.104, 7.485, 24.893], [9.969, 7.354, 20.693], [1.105, 4.683, 24.951], [9.943, 1.82, 17.472], [1.156, 3.464, 20.745], [2.882, 0.616, 19.504], [6.355, 5.007, 23.129], [8.107, 7.491, 24.889], [6.35, 2.286, 22.95], [2.856, 5.004, 23.137], [2.875, 7.149, 20.722], [8.105, 6.124, 23.415], [4.638, 6.229, 21.383], [4.606, 4.688, 24.951], [8.083, 6.677, 21.293], [2.854, 8.782, 24.525], [9.895, 1.171, 19.552], [8.088, 0.052, 19.494], [1.1, 2.24, 24.908], [4.568, 3.582, 20.836], [8.406, 0.542, 17.517], [6.709, 9.058, 19.672], [6.357, 7.536, 22.937], [3.143, 3.098, 18.775], [9.533, 3.434, 18.682], [4.666, 1.067, 21.3], [1.451, 8.404, 19.956], [0.97, 0.474, 17.728], [4.608, 7.49, 24.889], [9.558, 9.226, 20.069], [6.354, 2.558, 20.785], [2.854, 10.258, 23.142], [0.059, 2.643, 15.846], [6.342, 1.119, 19.347], [4.605, 6.122, 23.416], [0.958, 10.308, 19.698], [1.788, 8.361, 13.234], [6.414, 3.796, 16.187], [1.107, 5.224, 17.579], [3.258, 6.132, 19.093], [7.897, 5.076, 16.997], [3.03, 1.348, 17.208], [4.559, 10.206, 17.614], [6.566, 0.186, 15.506], [9.548, 4.673, 14.338], [5.465, 7.424, 16.793], [2.896, 3.907, 14.164], [4.927, 5.298, 12.314], [6.38, 3.594, 18.898]]}, "structure_after_r2SCAN": {"cell_angstrom": [10.5, 10.5, 30.0], "elements": "O O Si O Si O Si O O O O Si O Si O O Si O O O O O O Si O O O O Si O O O Si Si Si O O Si O O Si O Si O O Si Si O O Si O Si Si O Si Si O O O O O O O O O O O Si O O Si Si Hf O O Hf O Hf Hf O O O O O O Hf O Hf O O O O O Hf Hf O Hf Hf O O Hf Hf O O Hf Hf Hf O O Hf O Hf O O O O O O Hf Hf O O O Hf O Hf O O O O O O O O O O O O Hf O O O Hf Hf Cs Pb Cs O O Pb O Cs Cs Cs Cs O O", "tags": "1110001100010010101011111100111101111010010011000101000010111001101101012222221122122222112122221221112112112121112222121212112111211111211211211111111111111", "positions_angstrom": [[6.966, 2.838, 10.268], [3.335, 4.925, 10.103], [0.696, 6.23, 10.832], [10.055, 2.446, 8.836], [4.059, 4.326, 5.886], [10.076, 6.903, 7.678], [4.51, 5.739, 10.851], [7.937, 1.242, 12.197], [9.13, 8.247, 5.799], [6.52, 6.773, 7.641], [8.006, 0.011, 5.731], [4.347, 8.7, 10.438], [5.602, 4.932, 5.82], [1.937, 6.441, 5.578], [1.241, 7.277, 9.631], [5.473, 0.71, 6.468], [6.563, 5.375, 12.904], [7.048, 4.171, 7.873], [6.708, 5.65, 14.419], [9.766, 10.467, 7.584], [8.944, 0.324, 9.993], [5.782, 8.381, 9.862], [3.486, 9.396, 9.242], [2.995, 0.454, 9.156], [4.826, 3.147, 8.921], [9.842, 6.975, 11.405], [3.003, 5.303, 5.04], [2.064, 6.485, 7.203], [8.91, 0.073, 11.567], [7.107, 3.801, 12.615], [1.99, 3.161, 8.987], [0.183, 4.861, 10.008], [3.913, 1.186, 6.312], [8.36, 7.535, 11.214], [6.226, 3.874, 9.248], [4.422, 9.715, 11.741], [1.61, 5.997, 12.081], [9.46, 9.825, 6.094], [5.833, 5.325, 9.93], [7.665, 1.368, 7.926], [1.809, 9.397, 5.835], [8.095, 7.645, 9.607], [6.841, 5.403, 6.817], [6.835, 9.361, 7.844], [8.35, 9.077, 11.874], [0.572, 3.327, 9.758], [6.793, 7.977, 8.7], [0.389, 10.054, 5.31], [3.007, 0.001, 5.603], [4.146, 0.833, 11.704], [3.948, 2.685, 5.594], [3.399, 3.916, 8.84], [1.074, 7.456, 8.038], [0.328, 6.162, 5.273], [9.141, 1.09, 8.6], [9.542, 6.713, 6.151], [2.615, 1.028, 12.329], [3.537, 4.511, 7.367], [4.014, 1.218, 10.16], [5.362, 1.75, 12.283], [7.329, 6.532, 11.968], [3.166, 1.264, 7.758], [1.465, 8.93, 7.398], [0.71, 2.595, 11.226], [3.908, 7.249, 10.944], [2.218, 7.992, 5.073], [10.482, 0.216, 12.097], [6.845, 2.419, 11.84], [8.254, 5.712, 6.038], [1.556, 0.48, 9.936], [6.946, 0.243, 6.974], [1.211, 1.074, 11.429], [10.412, 8.702, 24.289], [3.408, 2.205, 22.72], [8.657, 4.609, 24.716], [8.66, 0.795, 23.201], [10.406, 2.207, 22.717], [5.159, 0.795, 23.204], [5.091, 4.666, 18.923], [8.597, 1.076, 21.029], [3.408, 7.453, 22.704], [1.66, 9.847, 24.721], [10.118, 6.31, 18.878], [8.663, 9.851, 24.722], [10.41, 4.926, 22.901], [6.91, 8.704, 24.293], [6.908, 10.18, 22.912], [1.661, 6.04, 23.184], [6.808, 6.12, 19.044], [8.643, 3.728, 20.666], [5.156, 9.85, 24.726], [4.927, 8.564, 20.342], [10.415, 7.453, 22.701], [3.41, 3.458, 24.302], [6.909, 3.462, 24.297], [8.657, 2.165, 24.673], [3.395, 2.32, 20.546], [10.408, 3.459, 24.299], [10.411, 10.18, 22.905], [1.708, 0.875, 21.104], [5.388, 10.241, 19.373], [8.611, 4.962, 18.857], [5.161, 2.163, 24.677], [5.082, 4.696, 16.87], [6.752, 7.38, 20.573], [1.66, 0.794, 23.199], [10.393, 2.655, 20.624], [1.646, 6.253, 21.092], [1.659, 7.404, 24.66], [10.534, 7.339, 20.475], [1.66, 4.603, 24.717], [10.476, 1.824, 17.235], [1.691, 3.406, 20.532], [3.432, 0.593, 19.258], [6.91, 4.926, 22.896], [8.662, 7.411, 24.655], [6.905, 2.206, 22.717], [3.411, 4.923, 22.903], [3.413, 7.17, 20.529], [8.66, 6.044, 23.182], [5.182, 6.157, 21.107], [5.161, 4.607, 24.718], [8.641, 6.597, 21.014], [3.409, 8.702, 24.292], [10.443, 1.145, 19.286], [8.642, 0.019, 19.242], [1.655, 2.16, 24.674], [5.122, 3.516, 20.691], [8.965, 0.518, 17.239], [7.255, 9.032, 19.439], [6.912, 7.456, 22.703], [3.704, 3.101, 18.631], [10.038, 3.419, 18.464], [5.228, 0.992, 21.057], [1.995, 8.396, 19.733], [1.527, 0.466, 17.443], [5.163, 7.41, 24.655], [10.109, 9.196, 19.792], [6.905, 2.495, 20.576], [3.409, 10.178, 22.908], [0.554, 2.685, 15.609], [6.893, 1.092, 19.08], [5.16, 6.042, 23.182], [1.496, 10.286, 19.436], [1.828, 8.364, 13.7], [6.854, 3.696, 16.28], [1.68, 5.145, 17.494], [3.784, 6.191, 18.872], [8.363, 5.096, 16.872], [3.62, 1.375, 17.07], [5.065, 10.154, 17.395], [7.047, 0.107, 15.352], [9.75, 4.826, 14.37], [6.02, 7.381, 16.666], [3.069, 3.831, 14.305], [4.988, 5.324, 12.338], [6.907, 3.592, 18.72]]}, "run_times": ["melt and quench of 2 cells with the learned potential PET-MAD, 64 runs (157 atoms): 2,016 to 4,639 s each on 4 vCPUs (AMD EPYC, Intel Xeon).", "r²SCAN relaxation, 127 runs (157 atoms): 111 to 1,214 s each on 16 vCPUs (AMD EPYC, Intel Xeon).", "HSE06 single point, 4 runs (157 atoms): 427 to 659 s each on 16 vCPUs (AMD EPYC)."]}